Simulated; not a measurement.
{"formula": "ZnBeSe2", "space_group": "P-4m2", "property": "electric field gradients and quadrupole couplings", "method": {"name": "r²SCAN", "program": "dft", "known_error": "In our tests on 74 crystals, 83 quadrupole couplings of various elements lay typically 10% from the measured ones, and within 25% four times in five, though small ones can be far off."}, "notes": ["The gradients are for atoms at rest. Vzz is the tensor's principal value of largest size. A coupling is the size of eQVzz/h, for the isotope's tabulated quadrupole moment Q (Stone, IAEA, INDC(NDS)-0833, 2021).", "The remaining notes are on the crystal's structure and ground state.", "The gap in r²SCAN is typically 20 to 30% too narrow, by our tests."], "structure": {"cell": {"a": 3.812, "c": 5.469}, "sites": [["Zn", "1a", 0, 0, 0], ["Be", "1c", 0.5, 0.5, 0.5], ["Se", "2g", 0, 0.5, 0.275]], "relaxed_in": "r²SCAN", "starting_structure": "a calculated one from the Open Quantum Materials Database"}, "values": {"sites": {"Zn": {"Vzz_1e21_V_per_m2": -1.78, "asymmetry": 0.0, "Vzz_axis": "along c", "isotope": "67Zn", "quadrupole_coupling_size_MHz": 5.24, "highest_NQR_line_MHz": 1.57}, "Be": {"Vzz_1e21_V_per_m2": 0.094, "asymmetry": 0.0, "isotope": "9Be", "quadrupole_coupling_size_MHz": 0.121, "highest_NQR_line_MHz": 0.06}, "Se": {"Vzz_1e21_V_per_m2": -2.14, "asymmetry": 0.08}}}, "ground_state": {"method": "r²SCAN", "program": "dft", "energy_above_hull_meV_per_atom": 27, "magnetic_order": "none"}, "run_times": {"this_property": ["r²SCAN single point with electric field gradients (4 atoms, 490 k-points): 8 s on 4 vCPUs (Intel Xeon)."]}}